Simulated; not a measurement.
{"formula": "Mg5Ir2AgIn2", "space_group": "P4/mbm", "property": "optical response and colour of a metal", "method": {"name": "r²SCAN", "program": "dft", "known_error": "In our tests on 21 metals, its reflectance near 633 nm missed the measured one by 4 percentage points in the median, but by 19 to 28 in copper, TiN and AuAl₂, and in an earlier test by 38 in VN."}, "notes": ["The spectrum is that of independent particles, without local fields or spin–orbit coupling. The free electrons' damping isn't calculated, but taken as 0.1 eV. The transitions between bands are smeared by 0.1 eV, and their lifetimes, which would smooth peaks and dips, are left out.", "A reflectance is a flat surface's at normal incidence, and the colour is that of its mirror reflection in daylight. They and ε are means over polarisations. The film is free-standing and has that mean ε, and the sunlight is AM1.5G. The sphere is far smaller than the wavelength, and a value for a range is a mean over photon energy.", "The lowest plasmon is taken as the first energy at which ε₁ rises through zero with an ε₂ under 2, or under 5 if that zero is sharp. The strongest peak of energy loss can lie far higher. Over 8 eV ε₁ often grazes zero, so the plasmon can be many eV wide, and another zero could have counted. Its energy hasn't been tested against measurement."], "values": {"unscreened_plasma_energy_of_free_electrons_eV": 4.27, "least_unscreened_plasma_energy_over_polarisations_eV": 3.12, "polarisation_of_plasmon_and_onset": "along c", "lowest_plasmon_eV": 12.6, "interband_onset_eV": null, "reflectance_percent": {"450 nm": 56, "550 nm": 62, "633 nm": 64, "650 nm": 64}, "permittivity_at_633_nm": {"ε1": -8.9, "ε2": 19}, "interband_ε2": {"0.5 eV": 75, "0.75 eV": 47, "1 eV": 47, "1.25 eV": 39, "1.5 eV": 26, "2 eV": 18, "3 eV": 12, "5 eV": 4.7}, "plasmonic_quality_−ε1/ε2_at_633_nm": 0.47, "colour_CIELAB": {"L*": 83, "a*": -1, "b*": 5, "C*": 5}, "sunlight_absorbed_by_an_opaque_piece_percent": 34, "daylight_through_a_10_nm_film_percent": 25, "width_of_hyperbolic_range_eV": 0.0, "absorption_of_a_small_sphere_in_water_um2_per_um3": {"400 to 700 nm": 18, "700 to 1350 nm": 4.0}, "mean_interband_ε2_from_800_to_2500_nm": 44}, "structure": {"cell": {"a": 9.529, "c": 4.169}, "sites": [["Mg", "2c", 0, 0.5, 0.5], ["Mg", "8j", 0.0784, 0.2059, 0.5], ["Ir", "4g", 0.3789, 0.8789, 0], ["Ag", "2a", 0, 0, 0], ["In", "4g", 0.172, 0.672, 0]], "relaxed_in": "r²SCAN", "starting_structure": "a calculated one from the Alexandria database"}, "ground_state": {"method": "r²SCAN", "program": "dft", "energy_above_hull_meV_per_atom": 100, "magnetic_order": "none"}, "notes_on_the_results": {"notes": ["The free electrons' plasma energy is 4.27 eV (3.1 across c and 5.9 along c). The plasmon is given for light polarised along c, where the crystal conducts best. With the transitions between bands, the lowest plasmon lies at 12.60 eV, where that polarisation's ε₁ rises through zero and ε₂, with the free electrons' part, is 0.94.", "For light polarised along c, the ε₂ of the transitions between bands is already over 1 at 0.3 eV, the lowest energy that is looked at, so no onset is given. A clear window, in which it stays under 1 just above the plasmon, is looked for only where the plasmon lies under 5 eV.", "At 633 nm, depending on the polarisation, it reflects 62% across c and 68% along c, a contrast of 6 points.", "The absorption of a small sphere of it in water has no strong, clear peak between 0.5 and 5 eV, but rises to 114 μm² per μm³ by 5 eV. The sphere's plasmon needs ε₁ near −3.5 and a small ε₂.", "From 0.65 eV to 1.07 eV, ε₁ is negative for one polarisation and positive for another. But to count as hyperbolic it has to be larger in size than ε₂ in both, and no such range is 0.05 eV wide. Within that stretch it comes nearest at 0.86 eV, where ε is 8.9 + 53i across c and −52 + 42i along c."]}, "run_times": {"this_property": ["r²SCAN single point with independent-particle optics (20 atoms, 192 k-points, 96-point k-mesh for the optics, 264 bands, k·p interpolation between the k-points): 4.1 min on 4 vCPUs (Intel Xeon)."]}}